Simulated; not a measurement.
{"series": "Loss of Me from MMe3Cl as a radical, in the gas", "what_changes": "the central atom, M", "about": "These values are gathered from the members' own records, and the series may have further members that aren't given here. A pair of members is compared in the methods that have both. The methods disagree on it if two put it in opposite orders, each by more than any stated margin, and it's otherwise too close to tell if one is within that margin. Signs are counted likewise. A percentage is null where the mean size is within the margin. Agreement between methods doesn't show that they're right.", "quantities": [{"quantity": "the reaction's enthalpy at 298 K, in kJ/mol", "methods_and_checks": ["Single points, in Gaussian bases, on PBE0-D3(BJ) structures, with shared vibrational and spin–orbit terms. CCSD(T) is in a triple-zeta basis, with MP2's correction to quadruple zeta. A member may never have been made. The check that follows covers only the members that are marked as within it. On 36 measured main-group bond enthalpies (nearly all to H, halogens or alkyls, and none of them to Ga or In), ωB97M-V is off by a mean of 10 kJ/mol (3.1%), and passes the marks that were set beforehand."], "members": [{"member": "SiMe3Cl", "note": "It's within the check.", "ωB97M-V": 397.7, "PBE0-D3(BJ)": 375.2, "r²SCAN-D4": 358.8, "ωB97M(2)": 396.3, "CCSD(T)": 387.4}, {"member": "GeMe3Cl", "note": "It's within the check.", "ωB97M-V": 334.9, "PBE0-D3(BJ)": 326.6, "r²SCAN-D4": 308.8, "ωB97M(2)": 343.2, "CCSD(T)": 339.4}, {"member": "SnMe3Cl", "note": "It's within the check.", "ωB97M-V": 291.1, "PBE0-D3(BJ)": 281.3, "r²SCAN-D4": 261.8, "ωB97M(2)": 296.6, "CCSD(T)": 292.2}], "agreement": {"margin": 4.0, "all methods": {"on_each_member's_sign": {"agree": 3, "disagree": 0}, "on_each_pair's_order": {"agree": 3, "disagree": 0}}, "PBE0-D3(BJ) against ωB97M-V": {"on_each_member's_sign": {"agree": 3, "disagree": 0}, "on_each_pair's_order": {"agree": 3, "disagree": 0}, "mean_difference": -13.5, "mean_absolute_difference_as_percent_of_the_mean_size": 4.0, "mean_absolute_difference_in_changes_between_members_as_percent_of_their_mean_size": 13.3}, "r²SCAN-D4 against ωB97M-V": {"on_each_member's_sign": {"agree": 3, "disagree": 0}, "on_each_pair's_order": {"agree": 3, "disagree": 0}, "mean_difference": -31.4, "mean_absolute_difference_as_percent_of_the_mean_size": 9.2, "mean_absolute_difference_in_changes_between_members_as_percent_of_their_mean_size": 12.0}, "ωB97M(2) against ωB97M-V": {"on_each_member's_sign": {"agree": 3, "disagree": 0}, "on_each_pair's_order": {"agree": 3, "disagree": 0}, "mean_difference": 4.13, "mean_absolute_difference_as_percent_of_the_mean_size": 1.5, "mean_absolute_difference_in_changes_between_members_as_percent_of_their_mean_size": 9.1}, "CCSD(T) against ωB97M-V": {"on_each_member's_sign": {"agree": 3, "disagree": 0}, "on_each_pair's_order": {"agree": 3, "disagree": 0}, "mean_difference": -1.57, "mean_absolute_difference_as_percent_of_the_mean_size": 1.6, "mean_absolute_difference_in_changes_between_members_as_percent_of_their_mean_size": 13.9}}}, {"quantity": "the length of the bond that breaks, in Å", "methods_and_checks": ["Relaxed in PBE0-D3(BJ), in the DFT code. On 33 measured gas-phase bond lengths, PBE0-D3(BJ) is off by a mean of 0.009 Å (0.5%), and passes the marks that were set beforehand."], "members": [{"member": "SiMe3Cl", "PBE0-D3(BJ)": 1.862}, {"member": "GeMe3Cl", "PBE0-D3(BJ)": 1.938}, {"member": "SnMe3Cl", "PBE0-D3(BJ)": 2.135}]}]}